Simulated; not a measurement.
{"formula": "Li4Ta3NbO12", "space_group": "R3", "property": "point defect", "of": {"defect": "Li on Nb's site"}, "method": {"name": "HSE06 supercell at one k-point, with the atoms held where r²SCAN left them after a search in PBEsol, and corrected for its size", "program": "VASP 6.6.1, with our DFT code for the band gap and the permittivities, and pydefect 0.10.1 for the correction", "known_error": "This sort of defect wasn't checked systematically, but donors' levels deeper than 0.1 eV were 0.3 eV from measured ones on average, and anion vacancies' 0.5 eV."}, "notes": ["Charges from +4 to −4 were calculated, in a supercell of 80 atoms whose images lie 10.3 Å apart. There, at one mean-value k-point, away from Γ, VASP relaxed 38 defect structures with PBEsol, and then, with r²SCAN, the best at each charge that the defect held. A relaxation stops, often at its first step in the second functional, once it is predicted to gain under 4 meV more in the first or 8 meV in the second, and that gain is counted. One that runs out of steps may have up to 50 meV left. The size correction (after Kumagai and Oba) uses a static permittivity of 32 to 41 by axis.", "This Li has no valence electron left to give once the defect's charge is −4, so at 0 the further holes are on the host's atoms, some of which may have formed a new bond. Only the nearest neighbours are listed, so longer bonds may be left out.", "In such a compound of Nb and Ta, HSE06's gap may be too wide as well as too narrow, and the levels' depths err with it.", "The remaining notes are on the crystal's structure and ground state.", "In a wide-gap oxide of Ti, V, Nb, Ta, Mo or W, the gap in r²SCAN is typically 0 to 15% below the measured edge of absorption, by our tests."], "caution": "Some of these results are doubtful; see the notes after them.", "structure": {"cell": {"a": 5.136, "c": 27.638}, "sites": [["Li", "3a", 0, 0, 0], ["Li", "3a", 0, 0, 0.2489], ["Li", "3a", 0, 0, 0.4987], ["Li", "3a", 0, 0, 0.7482], ["Ta", "3a", 0, 0, 0.1405], ["Ta", "3a", 0, 0, 0.3905], ["Ta", "3a", 0, 0, 0.8904], ["Nb", "3a", 0, 0, 0.6402], ["O", "9b", 0.0459, 0.7025, 0.3567], ["O", "9b", 0.0469, 0.3439, 0.1067], ["O", "9b", 0.0469, 0.3436, 0.6066], ["O", "9b", 0.0471, 0.703, 0.8567]], "relaxed_in": "r²SCAN", "starting_structure": "an ordered model of a disordered alloy, made by putting other elements into a structure from the Materials Project or the Crystallography Open Database and relaxing it with the learned potential PET-OMat"}, "values": {"host_band_gap_eV": 5.18, "stable_charges": [1, 0, -4], "transition_levels": [{"charges": "+1/0", "above_valence_band_eV": 1.7, "below_conduction_band_eV": 3.48}, {"charges": "0/-4", "above_valence_band_eV": 2.02, "below_conduction_band_eV": 3.17}]}, "ground_state": {"method": "r²SCAN", "program": "our DFT code", "energy_above_hull_meV_per_atom": 1, "magnetic_order": "none"}, "notes_on_the_results": {"notes": ["VASP then ran HSE06 on seven of the defect's structures and on the perfect cell, with the atoms held. Those are the states that were stable in r²SCAN or might become so, and the hybrid hasn't tested any other charge. The valence-band top is the perfect cell's highest level, moved by r²SCAN's step from its k-point to the true top, and the gap of 5.2 eV is HSE06's by our DFT code. These values leave out spin–orbit coupling, which narrows the ground state's gap by 0.08 eV.", "As the Fermi level rises through the gap, the defect's charge goes from +1 to 0, then −4. (+1/0) lies 1.70 eV above the valence-band top and 3.48 eV below the conduction-band bottom. (0/−4) lies 2.02 eV above the valence-band top and 3.17 eV below the conduction-band bottom. It takes more than one electron at once (negative U), and there the charge −1 lies 0.25 eV higher, −2 lies 0.79 eV higher and −3 lies 0.59 eV higher.", "Counting from the valence-band top, the study from r²SCAN's energies, in the same gap, has (+1/0) at 1.71 eV; (0/−4) at 1.92 eV.", "At a charge of −4, it has 6 O at 2.07 to 2.10 Å and 1 Li at 2.44 Å, where Nb had 6 O at 1.90 to 2.09 Å, and one Li atom has moved 1.6 Å towards the defect's site. At a charge of 0, it has 6 O at 1.87 to 2.12 Å, where Nb had 6 O at 1.90 to 2.09 Å, and lies 0.5 Å off the site, and one O atom has moved 1.8 Å off its site. At a charge of +1, with one unpaired electron and 92% of the atoms' spin on three O, it has 5 O at 1.82 to 2.16 Å, where Nb had 6 O at 1.90 to 2.09 Å, and lies 0.7 Å off the site, and one O atom has moved 1.8 Å off its site.", "At a charge of +1, HSE06 leaves a force of 1.0 eV/Å, net of any in the perfect cell, on an atom, so that state might gain up to some tenths of an eV by relaxing."]}, "run_times": {"this_property": ["Our DFT code, r²SCAN single point (20 atoms, 49 k-points): 9 s on 4 vCPUs (AMD EPYC).", "Our DFT code, HSE06 single point with band energies (20 atoms, 32 k-points, bands at 4 k-points): 54 s on 16 vCPUs (AMD EPYC).", "Our DFT code, r²SCAN single point with band energies (20 atoms, 108 k-points, bands at 4 k-points): 15 s on 4 vCPUs (AMD EPYC).", "Our DFT code, r²SCAN DFPT Γ-point phonons, permittivity and Born charges with their ground state (20 atoms, 49 k-points, 49-point k-mesh for the density and further k-points of its own for the field's response): 32 s on 16 vCPUs (AMD EPYC).", "pydefect, finite-size charge corrections, 51 runs: 2 to 4 s each on 4 vCPUs, summing to 1.8 min.", "Its runs, timed or not, include those on the perfect crystal, and the semilocal search for the defect's structures."]}}